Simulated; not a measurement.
{"formula": "Hf6RuIr5", "space_group": "P2/m", "property": "relaxed structure and formation energy", "method": {"name": "r²SCAN", "program": "dft", "known_error": "On alloys and other crystals with few anions or none in our tests, it missed measured formation enthalpies by 0.05 eV per atom and volumes by 1.5% on average. Its competing phases and elements may have used any of our builds. Put on one zero, their energies agreed within 0.13 meV per atom in nine of ten, but about one magnetic run in fifty ended in another state."}, "notes": ["The values with spin–orbit coupling rest on a further run, with no atom moved. All the others leave it out.", "The hull is built from a list of measured and predicted phases of these elements, in the same method. Most of those were relaxed by a learned potential and then loosely by DFT, which in a few left the potential's cell as it was.", "In our tests the cohesive energies of 22 transition metals missed by 0.4 eV per atom on average, and a compound carries its elements' errors in proportion.", "The states at the Fermi level are averaged over about 0.1 eV.", "A label such as Hf1 counts that element's sites, in the structure's order.", "The formation energy is relative to hcp Hf, hcp Ru and fcc Ir.", "Our list of phases has no other structure of this formula, so none was compared."], "structure": {"cell": {"a": 4.732, "b": 6.201, "c": 7.32, "beta": 104.92}, "sites": [["Hf", "2i", 0, 0.2502, 0], ["Hf", "4o", 0.3587, 0.2499, 0.6626], ["Ru", "1d", 0.5, 0, 0], ["Ir", "1e", 0.5, 0.5, 0], ["Ir", "2m", 0.1183, 0, 0.317], ["Ir", "2n", 0.1148, 0.5, 0.3179]], "relaxed_in": "r²SCAN", "before_relaxation": {"source": "a calculated one from the Alexandria database", "space_group": "P2/m", "cell": {"a": 4.626, "b": 6.575, "c": 7.101, "beta": 103.43}, "sites": [["Hf", "2i", 0, 0.2492, 0], ["Hf", "4o", 0.3415, 0.248, 0.6666], ["Ru", "1d", 0.5, 0, 0], ["Ir", "1e", 0.5, 0.5, 0], ["Ir", "2m", 0.1475, 0, 0.3251], ["Ir", "2n", 0.1598, 0.5, 0.3324]]}}, "values": {"formation_energy_eV_per_atom": -0.948, "energy_above_hull_meV_per_atom": 73, "cohesive_energy_eV_per_atom": 7.62, "band_gap_eV": 0.0, "states_at_fermi_level_per_eV_per_atom": 0.51, "unenhanced_sommerfeld_coefficient_mJ_per_K2_per_mol_of_atoms": 1.2, "density_g_per_cm3": 17.06, "volume_Å3_per_atom": 17.3, "magnetic_order": "none", "formation_energy_with_spin_orbit_eV_per_atom": -0.953, "band_gap_with_spin_orbit_eV": 0.0, "states_at_fermi_level_with_spin_orbit_per_eV_per_atom": 0.5, "dimensions_of_bonding": 3, "is_polar": false, "nearest_neighbours_Å": {"Hf–Ir": 2.73, "Hf–Ru": 2.83}, "neighbours": {"Hf1": "6 Ir (4 at 2.73 and 2 at 2.83 Å), 2 Ru at 2.83 Å and 6 Hf (2 at 3.10, 2 at 3.34 and 2 at 3.38 Å)", "Hf2": "7 Ir at 2.76 to 2.93 Å, 1 Ru at 2.85 Å and 6 Hf at 3.02 to 3.61 Å", "Ru": "8 Hf (4 at 2.83 and 4 at 2.85 Å) and 6 Ir (2 at 3.10, 2 at 3.23 and 2 at 3.29 Å)", "Ir1": "8 Hf (4 at 2.83 and 4 at 2.85 Å), 2 Ru at 3.10 Å and 4 Ir (2 at 3.22 and 2 at 3.31 Å)", "Ir2": "8 Hf at 2.73 to 2.93 Å, 3 Ir (2 at 3.10 and 1 at 3.16 Å) and 2 Ru at 3.23 and 3.29 Å", "Ir3": "8 Hf at 2.73 to 2.93 Å and 5 Ir at 3.10 to 3.31 Å"}, "lowest_mixture_of_other_formulas": [{"formula": "HfIr", "space_group": "Cmcm", "share_of_atoms": 0.833, "formation_energy_eV_per_atom": -1.053, "structure_is_by_analogy": true}, {"formula": "HfRu", "space_group": "Pm-3m", "share_of_atoms": 0.167, "formation_energy_eV_per_atom": -0.864, "structure_is_from": "the Materials Project"}], "energy_above_that_mixture_meV_per_atom": 73}, "notes_on_the_results": {"notes": ["DFT reaches this structure both by itself and after a learned potential has taken the relaxation's first steps. No distortion of lower symmetry was looked for, except any that an order of spins or orbitals brings, so the crystal may be unstable against one.", "No lower state came from starting with parallel spins."]}, "run_times": {"relaxation_and_ground_state": ["The learned potential PET-MAD, first guess at the structure, which DFT may not use (12 atoms): 18 s on 4 vCPUs (AMD EPYC).", "r²SCAN single point, 3 runs (12 atoms): from 35 s (160 k-points, light settings) to 47 s (54 k-points, spin-polarised) on 4 vCPUs (Intel Xeon), summing to 2.1 min.", "r²SCAN single point, 3 runs (12 atoms): from 13 s (160 k-points, spin-polarised, light settings) to 22 s (420 k-points) on 16 vCPUs (Intel Xeon), summing to 56 s.", "r²SCAN relaxation, 4 runs (12 atoms): from 32 s (180 k-points, 9 steps) to 64 s (420 k-points, 9 steps) on 16 vCPUs (Intel Xeon), summing to 3.1 min.", "r²SCAN single point with band energies (12 atoms, 216 k-points, bands at 320 k-points): 33 s on 16 vCPUs (Intel Xeon).", "r²SCAN single point with density of states (12 atoms, 96 k-points, 768-point k-mesh for the density of states): 22 s on 16 vCPUs (Intel Xeon).", "r²SCAN+SOC single point with density of states (12 atoms, 96 k-points, 768-point k-mesh for the density of states): 1.8 min on 16 vCPUs (Intel Xeon).", "Together these used 2.0 vCPU-hours."]}}